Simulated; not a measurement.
{"molecule": "RuCl2(CO)2", "what": "The cross section and rate for the ionisation of dicarbonyldichlororuthenium by electrons, with its polarisability, in the gas", "formula": "C2Cl2O2Ru", "ligands": {"CO": "carbonyl"}, "about": "Each species is calculated as one molecule in vacuum, in its lowest form found. Molecules are chosen to fill series, and some have never been made.", "series": ["The ions of MCl2(CO)2, in the gas", "The ions of Ru(CO)2X2, in the gas", "The ions of RuClₙ(CO)2, in the gas", "The ions of RuCl2(CO)ₙ, in the gas"], "method": {"structure": "The lowest form found of the neutral, a singlet, from starts that the learned potential OrbMol-v2 proposed. It was relaxed in ωB97X-D3(BJ), in PySCF.", "cross_section": "The binary-encounter-Bethe (BEB) model of Kim and Rudd (Phys. Rev. A 50, 3954), a formula with no fitted constant, on the binding and kinetic energies of Hartree–Fock orbitals from PySCF 2.15.1. Those are in def2-TZVP. The level with the largest share (89%) of the orbital that ωB97X-D3(BJ)'s ion lacks is moved to ωB97M-V's vertical ionisation energy, as is any that lies above that, and the others keep Hartree–Fock's energies, which are often too deep. The rates depend strongly on those levels, so they're rougher than the peak. It's the total over all the ions that a collision gives, but leaves out excitation followed by autoionisation. Orbitals of like energies are listed together. Atoms beyond Ne have that basis uncontracted, and SBKJC core potentials, after Huo and Kim (Chem. Phys. Lett. 319, 576). Ionisation from those cores is left out.", "on_G₀W₀'s_levels": "The same sum, on ωB97X-D3(BJ)'s orbitals in that basis, with their binding energies from PySCF's G₀W₀ (density-fitted, by analytic continuation), and with no level moved. Each estimates a band of the photoelectron spectrum, without spin–orbit coupling, though beyond about 20 eV a real band often breaks up into satellites. Levels that DFT puts deeper than 40 eV only keep DFT's energies, and are marked so. A level's make-up is Löwdin's, in the free atoms' orbitals.", "dipole_and_polarisability": "ωB97M-V without its VV10 term, in PySCF, with all electrons in x2c-TZVPPall and diffuse functions. The polarisability is the electronic part alone, from the dipole in small static fields."}, "checks_against_measurements": ["On 1 measured peak cross section of a transition metal's compound, BEB on Hartree–Fock's levels is off by 0.30 Å² (2.0%), but that is too few to judge. BEB on G₀W₀'s levels is off by 9.7%.", "The rates, and the cross sections away from the peak, aren't checked.", "On 23 measured first photoelectron bands of transition metals' compounds (mostly closed shells), G₀W₀ is off by a mean of 0.25 eV (2.6%) and at most 0.7 eV, which passes the limit of 5% that was set beforehand. Their deeper levels aren't checked.", "On 16 measured polarisabilities (of hydrides, halides, three metallocenes and OsO4), ωB97M-V is off by a mean of 0.31 Å³ (3.6%), which passes the limit of 6% that was set beforehand, as do its trends. It had no case like this one, so this counts as unchecked."], "vertical_ionisation_energy_eV": {"ωB97M-V": 9.68, "PBE0-D3(BJ)": 9.51, "r²SCAN-D4": 9.36, "B2GP-PLYP-D3(BJ)": 9.53, "CCSD(T)": 9.63}, "Hartree–Fock_orbitals_[binding_eV,kinetic_eV,electrons]": [[10.9, 39.2, 4, "moved to the ionisation energy"], [12.3, 24.7, 4], [12.4, 22.3, 2], [14.2, 57.9, 2], [14.4, 34.0, 2], [15.1, 52.5, 4], [18.6, 55.4, 2], [19.2, 52.0, 6], [20.0, 54.5, 4], [23.5, 68.4, 4], [28.5, 15.2, 4], [42.7, 77.9, 4], [63.1, 59.7, 6], [90.5, 37.2, 2], [311.5, 436.1, 4], [563.7, 794.5, 4]], "BEB_cross_section_Å²": {"10 eV": 0.0785, "12 eV": 0.597, "15 eV": 2.12, "20 eV": 5.11, "30 eV": 9.94, "50 eV": 14.3, "70 eV": 15.4, "100 eV": 15.3, "200 eV": 12.6, "500 eV": 7.62, "1000 eV": 4.68}, "its_peak": {"eV": 82, "Å²": 15.5}, "BEB_rate_coefficient_for_Maxwellian_electrons_m³_per_s": {"kT = 2 eV": {"value": 3.6e-16, "with_the_methods'_highest_and_lowest_ionisation_energies": [3.6e-16, 4.2e-16]}, "kT = 3 eV": {"value": 2.9e-15, "with_the_methods'_highest_and_lowest_ionisation_energies": [2.9e-15, 3.2e-15]}, "kT = 5 eV": {"value": 1.9e-14, "with_the_methods'_highest_and_lowest_ionisation_energies": [1.9e-14, 2e-14]}, "kT = 10 eV": {"value": 1e-13, "with_the_methods'_highest_and_lowest_ionisation_energies": [1e-13, 1e-13]}}, "on_G₀W₀'s_levels": {"G₀W₀_levels_[binding_eV,kinetic_eV,electrons,make-up]": [[9.7, 44.4, 4, "64% Cl 3p, 29% Ru 4d"], [11.5, 27.1, 4, "88% Cl 3p"], [11.6, 23.0, 2, "95% Cl 3p"], [12.1, 60.4, 2, "68% Ru 4d"], [12.7, 46.9, 2, "55% Ru 4d, 34% Cl 3p"], [13.1, 45.6, 2, "51% Ru 4d, 39% Cl 3p"], [13.5, 30.8, 2, "68% Cl 3p, 22% Ru 4d"], [17.0, 55.4, 6, "55% O 2p, 27% C 2p"], [17.3, 51.4, 2, "57% O 2p, 33% C 2p"], [17.5, 61.2, 2, "36% O 2p, 24% Ru 4d"], [17.8, 52.1, 2, "50% O 2p, 33% C 2p"], [20.3, 66.3, 4, "36% O 2p, 26% C 2s"], [24.2, 15.5, 4, "92% Cl 3s"], [36.1, 79.1, 4, "56% O 2s"], [55.8, 60.1, 6, "98% Ru 4p", "DFT's"], [79.2, 37.4, 2, "95% Ru 4s", "DFT's"], [284.7, 435.3, 4, "99% C 1s", "DFT's"], [526.5, 793.7, 4, "100% O 1s", "DFT's"]], "BEB_cross_section_Å²": {"10 eV": 0.0573, "12 eV": 0.666, "15 eV": 2.79, "20 eV": 6.43, "30 eV": 12.0, "50 eV": 16.7, "70 eV": 17.9, "100 eV": 17.6, "200 eV": 14.3, "500 eV": 8.59, "1000 eV": 5.25}, "its_peak": {"eV": 78, "Å²": 17.9}, "BEB_rate_coefficient_for_Maxwellian_electrons_m³_per_s": {"kT = 2 eV": 4.3e-16, "kT = 3 eV": 3.6e-15, "kT = 5 eV": 2.3e-14, "kT = 10 eV": 1.2e-13}, "agreement": "Its first level, at 9.71 eV, is within 1% of ωB97M-V's vertical ionisation energy without its spin–orbit shift. Its peak is 15% above that on Hartree–Fock's levels, and its rate at kT = 3 eV is 23% above theirs."}, "in_ωB97M-V": {"dipole_moment_D": 1.05, "mean_polarisability_Å³": 14.2}, "atoms_in_ωB97X-D3(BJ)_Å": "Ru 0.000 0.000 0.000; Cl 2.260 -0.129 0.253; Cl -1.883 0.345 -1.234; C -0.420 0.964 1.476; O -0.684 1.561 2.404; C -0.497 -1.482 0.917; O -0.809 -2.407 1.496", "run_times": ["ωB97X-D3(BJ) relaxations of a neutral species, with its vibrations, and its single points in four functionals and with spin–orbit coupling, and its ions at that structure, its Hartree–Fock orbitals and its dipole in small fields, in PySCF (7 atoms): 1,454 s on 8 vCPUs (AMD EPYC).", "ωB97X-D3(BJ) single points of a neutral and its cation, with the neutral's Hartree–Fock orbitals and G0W0 levels, in PySCF (7 atoms): 85 s on 8 vCPUs (Intel Xeon)."]}